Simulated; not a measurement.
{"formula": "Mg4W2O9", "space_group": "C2/c", "property": "lattice thermal conductivity", "of": {"temperature_K": 600}, "method": {"name": "the phonons' Boltzmann equation with three-phonon, four-phonon and isotope scattering but none by spins, and wave-like tunnelling between branches, on forces from r²SCAN+U", "program": "The DFT code, phono3py 4.13 and FourPhonon 1.3, with our own scripts for the force constants", "known_error": "Our test against measurement left out runs that failed such a check."}, "notes": ["The crystal is taken as perfectly ordered, and any mixing of its elements on one kind of site, as in a solid solution, would usually lower the conductivity, and greatly if their masses differ widely.", "The forces are those of the ferromagnetic state that was calculated, at 0 K. Heat that the spins carry is left out, and so is their scattering of phonons. That scattering would lower the lattice's part, above all where the spins are disordered. In our test at 300 K, MnF₂, MnO and MnTe, and NiO and Fe₂O₃ with a U, came out at 0.7 to 1.4 times their measured conductivities, but Cr₂O₃ at 3.4 times.", "An element's sites are numbered in the order in which the structure lists them.", "Wavevectors q are in the reciprocal axes of the conventional cell.", "The values leave out spin–orbit coupling.", "The remaining notes are on the crystal's structure and ground state.", "The gap in r²SCAN+U may be too narrow, but a U on Mo or W can also open a gap in a crystal that is really a metal.", "The magnetic orders were compared without spin–orbit coupling, which is strong on W, and can change which is lowest.", "r²SCAN+U can choose the wrong magnetic order, or give one to a crystal that really has none.", "A U can give moments to a compound with one d electron that really has none, as it does the metal SrVO₃, and VO₂, whose ions really pair."], "caution": "Some of these results are doubtful; see the notes after them.", "values": {"conductivity_W_per_m_K": null}, "structure": {"cell": {"a": 8.996, "b": 5.123, "c": 13.932, "beta": 90.87}, "sites": [["Mg", "8f", 0.1694, 0.0043, 0.3109], ["Mg", "8f", 0.1724, 0.0027, 0.5177], ["W", "8f", 0.0031, 0.493, 0.6444], ["O", "4e", 0, 0.2174, 0.25], ["O", "8f", 0.0119, 0.1749, 0.9137], ["O", "8f", 0.1481, 0.3564, 0.751], ["O", "8f", 0.1549, 0.301, 0.4165], ["O", "8f", 0.1741, 0.3466, 0.0857]], "relaxed_in": "r²SCAN+U (U = 3 eV on W)", "starting_structure": "a calculated one from the Alexandria database"}, "ground_state": {"method": "r²SCAN+U", "program": "dft", "energy_above_hull_meV_per_atom": 64, "magnetic_order": "ferromagnetic", "kind_of_order_is_decided_in_this_method": false}, "notes_on_the_results": {"notes": ["The conductivity isn't settled, since the fitted force constants miss the cubic forces by 28.3%, where the limit is 25%. That is a failure of the fit, which in a magnet or a metal can come of the electrons changing their state as the atoms move.", "The solution itself came to 2.72 W/(m K), as a mean over directions. That and the figures below may be far off, and count as no values. The force constants were fitted to the forces in 70 randomly displaced supercells, with Born charges found by perturbation theory with PBEsol+U, on the crystal as relaxed in that, with a U of 6.2 eV on W.", "By direction, the solution came to 2.70 W/(m K) along a, 3.03 along b and 2.45 along c.", "The heat capacity is 3.56 MJ/(m³ K). In displacements as large as classical thermal motion's, the cubic forces are 24% of the harmonic ones. The strongest bonds set that figure, which says little of a loosely held atom. Over all the modes, most of which carry little heat, the phonons' widths are on average 4.2% of their frequencies. Four-phonon collisions make 7% of the scattering of those that carry the heat.", "Half of the heat is carried by phonons below 66 cm⁻¹, and nine tenths below 235, in a spectrum that reaches 843. Half is carried by free paths of over 17 nm, in modes that hold 0.53% of the heat capacity. Half is carried by phonons that are faster than 3.2 km/s, and half by those that live longer than 4.1 ps. These medians follow whichever modes still carry the heat, so more scattering can raise them.", "By frequency, in steps of 50 cm⁻¹ from zero, the shares of the heat are 31, 47, 9, 2, 2, 2, 1 and 1%, with 4% above 400. By branch, counted from the lowest at each wavevector, the first 6 carry 18, 27, 16, 9, 9 and 2%, and the other 84 together 20%.", "These are the 8 modes with the largest shares of the heat on this mesh of 210 wavevectors, each with its number of equivalent wavevectors, its frequency, speed and lifetime, and their joint share: branch 3 at q = (0, 1/7, 0), ×2, 64 cm⁻¹, 6.4 km/s, 8.8 ps, 5.0%; branch 2 at q = (0, 1/7, 1/3), ×4, 47 cm⁻¹, 3.5 km/s, 14 ps, 3.5%; branch 3 at q = (1/5, 0, 0), ×2, 47 cm⁻¹, 6.1 km/s, 8.3 ps, 3.1%; branch 5 at q = (0, 1/7, 1/3), ×4, 76 cm⁻¹, 5.4 km/s, 4.2 ps, 2.5%; branch 2 at q = (1/5, 0, 0), ×2, 23 cm⁻¹, 3.2 km/s, 22 ps, 2.2%; branch 2 at q = (1/5, 0, −1/3), ×2, 40 cm⁻¹, 3.5 km/s, 18 ps, 2.2%; branch 1 at q = (0, 0, 1/3), ×2, 26 cm⁻¹, 3.3 km/s, 14 ps, 1.9%; branch 2 at q = (1/5, 1/7, 0), ×4, 39 cm⁻¹, 3.2 km/s, 8.2 ps, 1.8%. The modes nearest Γ also stand for the longer waves that the mesh misses, so their shares, and those of the lowest frequencies, depend on the mesh.", "It would be 6% higher without four-phonon scattering, the same with one isotope of each element, and the same by relaxation times, which treat every collision as resisting the flow. Tunnelling between modes gives 28% of it, or 0.77 W/(m K), which is left out of the shares of the heat above. Our own correction for the longest sound waves, which phono3py's mesh samples poorly, gives 12% of the conductivity. In grains of 100 nm, whose walls scatter every phonon, it is 2.36 W/(m K), or 87% as much. That includes 0.77 W/(m K) of tunnelling, which was calculated again with the walls' scattering added to the modes' widths. Of the heat in those grains, tunnelling aside, half is carried below 75 cm⁻¹ and nine tenths below 281, and the lowest three branches carry 54%. With tunnelling, the conductivity within such a grain is 2.36 W/(m K) along a, 2.62 along b and 2.10 along c. Tunnelling isn't calculated again for the mean values without four-phonon scattering and with one isotope of each element, but is held at 0.77 W/(m K).", "By the fitted force constants, the lowest optical mode at Γ is 72 cm⁻¹, moving the atoms mostly along b, with 69% of its kinetic energy on W, 17% on O and 14% on Mg (12% on Mg2); and the lowest mode of the waves that double the cell, at q = (0, 0, 1/2), is 39 cm⁻¹, with 61% of its kinetic energy on W, 24% on O and 15% on Mg. Under 40 cm⁻¹ the fit can be off by tens of cm⁻¹, and can hide a weak instability. A mode can be low because its atoms are heavy, so these shares needn't show which atom is held most loosely.", "At 600 K its phonons are strongly damped. Heat then also shifts their frequencies, which is left out, and can change the value by a third or more.", "A separate calculation of its harmonic spectrum, by frozen waves, found no imaginary mode at its own wavevectors.", "The remaining notes are on the crystal's structure and ground state.", "The lowest calculated mixture of competing phases rests on the fitted energy of W, with which that metal's compounds are usually off by 0.1 eV for each of its atoms, and seldom by over 0.3. Alloys and other metal-rich compounds of W are left out in r²SCAN+U, and one of them might lower the mixture.", "The magnetic order is undecided, since the lowest states are too close to rank with confidence.", "The gap depends on the order: in r²SCAN+U and on the same k-points, another state, with opposed spins and no net moment, has a gap that is 0.08 eV wider.", "A U works against bonds between atoms of Mo or W, and favours moments in their place. In this crystal, atoms of Mo or W have moments, and their polyhedra share edges or faces. Not all such neighbours really bond. But if these do, their moments, their couplings and the gap may be false, and a form with shorter bonds may be more stable. An oxide may also seem much more stable than it is: of 36 with such moments, the U lowered the energy above the hull in 28, and by over 100 meV per atom in 11."]}, "run_times": {"this_property": ["Drawing of randomly displaced supercells: 4 s on 4 vCPUs (Intel Xeon).", "r²SCAN+U single point, 43 runs (spin-polarised): from 43 s (90 atoms, 2×2×2 k-mesh) to 15 min (150 atoms, 12 k-points) on 16 vCPUs, summing to 2.1 h.", "r²SCAN+U single point, 22 runs (spin-polarised): from 1.8 min (90 atoms, 2×2×2 k-mesh) to 18 min (90 atoms, 16 k-points) on 4 vCPUs, summing to 2.6 h.", "r²SCAN+U single point, 9 runs (spin-polarised): from 6 s (90 atoms, 16 k-points) to 9 s (150 atoms, 8 k-points) on one H100 GPU, summing to 68 s.", "PBEsol+U single point, 2 runs (30 atoms, 30 k-points, spin-polarised): 16 to 21 s each on 4 vCPUs (Intel Xeon 6975P-C).", "PBEsol+U search for the lowest filling of the orbitals (30 atoms, 9 k-points, spin-polarised, light settings): 2.9 min on 4 vCPUs (Intel Xeon 6975P-C).", "PBEsol+U relaxation, 2 runs (30 atoms, spin-polarised): 55 s (120 k-points, 2 steps) and 2.2 min (30 k-points, 11 steps) on 4 vCPUs (Intel Xeon 6975P-C).", "PBEsol+U single point with band energies, 3 runs (30 atoms, 120 k-points, spin-polarised): from 81 s (bands at 79 k-points) to 2.2 min (bands at 30 k-points) on 4 vCPUs, summing to 5.0 min.", "PBEsol+U DFPT permittivity and Born charges with their ground state (30 atoms, 48 k-points, further k-points of its own for the field's response, spin-polarised): 8 s on one H100 GPU.", "phono3py and FourPhonon, phonon Boltzmann transport with three-phonon scattering and randomly sampled four-phonon processes, after a fit of force constants to given forces (30 atoms, 210 three-phonon q-points): 19 min on 16 vCPUs (AMD EPYC).", "Together these used 50 vCPU-hours and 76 s of an H100."]}}